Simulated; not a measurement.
{"formula": "Tl3PuF7", "space_group": "Cm", "property": "relaxed structure and formation energy", "method": {"name": "r²SCAN", "program": "dft", "known_error": "On compounds of Pa to Cm in our tests, with or without rVV10, it missed over 50 measured formation enthalpies by 0.07 to 0.08 eV per atom and 147 volumes by 2.2% on average."}, "notes": ["A learned potential took the relaxation's first steps, and DFT finished it. No distortion of lower symmetry was looked for, except any that an order of spins or orbitals brings, so the crystal may be unstable against one.", "The values with spin–orbit coupling rest on a further run, with no atom moved and the spins started along c. All the others leave it out. With Pa to Cm we haven't tested the coupling's effect on the formation energy against measurement, and it can differ much between functionals and between programs.", "The hull is built from a list of measured and predicted phases of these elements, in the same method. Most of those were relaxed by a learned potential and then loosely by DFT, which in a few left the potential's cell as it was.", "In our tests the cohesive energies of Th to Cm missed by up to 1 eV per atom.", "Without spin–orbit coupling, which lowers free atoms of Tl, Pb, Bi and Po, the cohesive energy is too high.", "The density takes Pu's mass number as 244.", "A label such as Tl1 counts that element's sites, in the structure's order.", "The formation energy is relative to hcp Tl, distorted δ-Pu (not its usual form, antiferromagnetic in r²SCAN, unlike the real metal) and F₂ molecules.", "Our list of phases has no other structure of this formula, so none was compared.", "A partly filled 5f shell has several states in r²SCAN, and a calculation can end in one that is up to 0.1 eV per atom above the lowest, with another gap and another ranking of the magnetic orders.", "The moments on plutonium are the spins alone, without the orbital moment, which opposes the spin and is usually as large or larger. The real moments on plutonium, and their order, may be quite different, or they may vanish.", "Plutonium has no stable isotope, so this crystal is radioactive.", "r²SCAN can choose the wrong magnetic order, or give one to a crystal that really has none."], "caution": "Some of these results are doubtful; see the notes after them.", "structure": {"cell": {"a": 8.532, "b": 8.444, "c": 7.022, "beta": 118.59}, "sites": [["Tl", "2a", 0, 0, 0], ["Tl", "4b", -0.0059, 0.2471, 0.5257], ["Pu", "2a", 0.5431, 0, 0.0624], ["F", "2a", 0.3964, 0, 0.2555], ["F", "2a", 0.6298, 0, 0.8081], ["F", "2a", 0.8491, 0, 0.234], ["F", "4b", 0.1362, 0.2763, 0.2553], ["F", "4b", 0.3608, 0.1777, 0.8469]], "relaxed_in": "r²SCAN", "before_relaxation": {"source": "a calculated one from the Alexandria database", "space_group": "Cm", "cell": {"a": 9.027, "b": 8.631, "c": 7.313, "beta": 122.03}, "sites": [["Tl", "2a", 0, 0, 0], ["Tl", "4b", 0.0081, 0.2521, 0.4947], ["Pu", "2a", 0.5487, 0, 0.0341], ["F", "2a", 0.3952, 0, 0.1858], ["F", "2a", 0.6515, 0, 0.8195], ["F", "2a", 0.8816, 0, 0.2485], ["F", "4b", 0.1539, 0.289, 0.2421], ["F", "4b", 0.377, 0.1738, 0.8076]]}}, "values": {"formation_energy_eV_per_atom": -2.831, "energy_above_hull_meV_per_atom": 10, "cohesive_energy_eV_per_atom": 4.25, "band_gap_eV": 1.63, "gap_is_direct": false, "least_direct_gap_eV": 1.65, "density_g_per_cm3": 7.4, "volume_Å3_per_atom": 20.19, "magnetic_order": "ferromagnetic", "kind_of_order_is_decided_in_this_method": false, "net_moment_μB_per_formula_unit": 4.0, "formation_energy_with_spin_orbit_eV_per_atom": -2.791, "band_gap_with_spin_orbit_eV": 1.54, "dimensions_of_bonding": 3, "is_polar": true, "nearest_neighbours_Å": {"Pu–F": 2.17, "Tl–F": 2.53}, "neighbours": {"Tl1": "7 F at 2.53 to 2.97 Å", "Tl2": "7 F at 2.71 to 3.04 Å", "Pu": "7 F (2 at 2.17, 4 at 2.24 and 1 at 2.29 Å)", "F1, F2, F3 and F4": "1 Pu at 2.24 to 2.29 Å and 3 Tl at 2.53 to 2.97 Å", "F5": "1 Pu at 2.17 Å and 3 Tl (1 at 2.91, 1 at 2.96 and 1 at 3.04 Å)"}, "shortest_distances_of_other_pairs_Å": {"Tl–Tl": 3.91}, "lowest_mixture_of_other_formulas": [{"formula": "Tl2PuF6", "space_group": "Cmcm", "share_of_atoms": 0.818, "formation_energy_eV_per_atom": -3.054, "structure_is_by_analogy": true}, {"formula": "TlF", "space_group": "Pbcm", "share_of_atoms": 0.182, "formation_energy_eV_per_atom": -1.882, "structure_is_from": "the Materials Project"}], "energy_above_that_mixture_meV_per_atom": 10}, "notes_on_the_results": {"notes": ["The lowest orders that were compared lie within 1 meV per magnetic atom of each other, so in this method the crystal would order only below about 10 K, if at all, unless other pairs of spins couple more strongly.", "The crystal's relaxation moved far from the starting structure.", "Through its 7 F, each Tl shares edges with 6 Tl and 3 Pu, and corners with 2 Tl and 1 Pu. Through its 7 F, Pu shares edges with 9 Tl, and corners with 3 Tl.", "The magnetic order is undecided, since the lowest states are too close to rank with confidence.", "The band gap is indirect, from a point near k = (0, 0.67, 0.5) to Γ. Both edges of the gap belong to the majority spin. The least direct gap within one spin lies at a point near k = (0, 0.71, 0.5). r²SCAN puts the filled 5f levels of plutonium too high and the empty ones too low, so the real gap may be much wider than r²SCAN's, as it was by 1.5 to 2 eV in our tests of three dioxides. Here k is in the reciprocal axes of the conventional cell."]}, "run_times": {"relaxation_and_ground_state": ["The learned potential PET-OMat, first guess at the structure, which DFT may not use (11 atoms): 11 s on 4 vCPUs (Intel Xeon).", "r²SCAN single point, 8 runs (spin-polarised): from 66 s (11 atoms, 36 k-points) to 2.9 min (22 atoms, 24 k-points, light settings) on 4 vCPUs (Intel Xeon), summing to 14 min.", "r²SCAN single point, 2 runs (22 atoms, 24 k-points, spin-polarised, light settings): 22 to 36 s each on 16 vCPUs (AMD EPYC).", "r²SCAN relaxation, 5 runs (spin-polarised): from 70 s (11 atoms, 175 k-points, 2 steps) to 5.9 min (22 atoms, 108 k-points, 2 steps) on 16 vCPUs, summing to 14 min.", "r²SCAN single point with band energies, 2 runs (11 atoms, 6×6×6 k-mesh, spin-polarised): 41 s (bands at 36 k-points) and 48 s (bands at 107 k-points) on 16 vCPUs (AMD EPYC).", "r²SCAN single point with band energies (11 atoms, 32 k-points, bands at 15 k-points, spin-polarised): 76 s on 4 vCPUs (Intel Xeon).", "r²SCAN+SOC single point with band energies (11 atoms, 32 k-points, bands at 15 k-points): 1.9 min on 16 vCPUs (Intel Xeon).", "Together these used 5.9 vCPU-hours."]}}